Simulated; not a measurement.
{"formula": "Na2CdGe2S6", "space_group": "Cc", "property": "relaxed structure and ground state", "method": {"name": "optB86b-vdW", "program": "VASP 6.6.1", "in_general": "The crystal is relaxed with density functional theory in VASP, a plane-wave PAW code, using optB86b-vdW, a nonlocal van der Waals functional, with spin. DFT starts from a learned potential's guess (PET-MAD or PET-OMat) where that lies near the starting structure, and from the starting structure too where the guess goes far. A few collinear magnetic orders are tried wherever a moment survives, and the relaxation keeps the starting symmetry unless such an order lowers it. All this is at 0 K, for perfectly ordered crystals, without zero-point energy, spin–orbit coupling or a Hubbard U. VASP gives the energies, forces and stresses, and our own optimiser moves the atoms and the cell, with the stress corrected for the finite cutoff."}, "structure": {"cell": {"a": 7.266, "b": 12.68, "c": 11.6, "beta": 98.55}, "sites": [["Na", "4a", 0, 0.0065, 0], ["Na", "4a", 0.1095, 0.3017, 0.6351], ["Cd", "4a", 0.1709, 0.251, 0.2916], ["Ge", "4a", 0.0479, 0.6395, 0.5123], ["Ge", "4a", 0.3572, 0.0239, 0.7649], ["S", "4a", 0.0925, 0.0567, 0.2746], ["S", "4a", 0.1211, 0.4335, 0.8458], ["S", "4a", 0.3128, 0.3438, 0.1303], ["S", "4a", 0.3468, 0.1877, 0.8197], ["S", "4a", 0.3762, 0.2835, 0.4861], ["S", "4a", 0.3912, -0.0014, 0.5737]], "relaxed_in": "optB86b-vdW", "starting_structure": "a measured one from the Crystallography Open Database", "before_relaxation": {"space_group": "Cc", "cell": {"a": 7.312, "b": 12.672, "c": 11.528, "beta": 98.87}, "sites": [["Na", "4a", 0, 0.0115, 0], ["Na", "4a", 0.1003, 0.3, 0.6318], ["Cd", "4a", 0.1667, 0.2487, 0.2923], ["Ge", "4a", 0.0409, 0.6372, 0.5148], ["Ge", "4a", 0.3569, 0.0246, 0.7662], ["S", "4a", 0.0958, 0.0547, 0.2756], ["S", "4a", 0.1126, 0.4341, 0.8487], ["S", "4a", 0.3017, 0.3436, 0.1314], ["S", "4a", 0.3496, 0.1869, 0.8219], ["S", "4a", 0.3713, 0.2794, 0.4874], ["S", "4a", 0.3872, 0.0006, 0.5772]]}}, "values": {"volume_Å3_per_atom": 24.02, "density_g_per_cm3": 3.12, "formation_energy_eV_per_atom": -0.718, "band_gap_eV": 2.18, "least_direct_gap_eV": 2.18, "magnetic_order": "none"}, "measured": ["Measured at an unlisted temperature: a = 7.312 Å, b = 12.672 Å, c = 11.528 Å and β = 98.87° (Li et al., Dalton Transactions, 2017; COD 7041835). The relaxed volume is 0.1% larger. In the measured cell, the relaxed fractional coordinates put every atom within 0.08 Å of its measured place."], "notes_on_the_results": {"notes": ["Relaxed Na₂CdGe₂S₆: space group Cc, 22 atoms in the primitive cell, 24.02 Å³ per atom, 3.12 g/cm³", "Neighbours: Na1 has 6 S at 2.81 to 3.22 Å. Na2 has 5 S at 2.79 to 2.99 Å. Cd has 4 S (1 at 2.53 and 3 at 2.55 Å) [CdS₄ tetrahedron, angles 96 to 120°]. Ge1 and Ge2 have 4 S at 2.18 to 2.31 Å [GeS₄ tetrahedron, angles 97 to 115°]. S1 and S3 have 1 Ge at 2.20 Å, 1 Cd at 2.53 to 2.55 Å and 2 Na at 2.83 to 3.22 Å. S2 and S6 have 2 Ge at 2.27 to 2.31 Å (105 to 109° apart) and 2 Na at 2.84 to 3.19 Å. S4 has 1 Ge at 2.18 Å, 1 Cd at 2.55 Å (Ge–S–Cd 100°) and 1 Na at 2.92 Å. S5 has 1 Ge at 2.21 Å, 1 Cd at 2.55 Å and 2 Na at 2.79 and 2.81 Å. The shortest Cd–Ge distance is 3.52 Å, Ge–Ge 3.64 Å, Na–Ge 3.74 Å and Na–Cd 3.95 Å.", "Formation energy: −0.718 eV per atom, from bcc Na (space group Im-3m), hcp Cd (space group P6_3/mmc), Ge (space group Fd-3m) and orthorhombic S₈ (space group Fddd).", "Magnetism: no moments survive from a start with parallel spins.", "Band gap (optB86b-vdW): 2.18 eV, direct, at Γ."]}, "run_times": {"this_calculation": ["The learned potential PET-MAD, first guess at the structure, which DFT may not use (22 atoms): 12 s on 4 vCPUs (AMD EPYC).", "VASP, optB86b-vdW single point, 2 runs (22 atoms): 3.3 min (40 k-points) and 3.7 min (12 k-points, spin-polarised, light settings) on 32 vCPUs.", "The learned potential PET-OMat, finite-difference Hessian to precondition DFT's relaxation (22 atoms): 20 s on 4 vCPUs (AMD EPYC).", "VASP, optB86b-vdW relaxation (22 atoms, 12 k-points, 4 steps): 3.2 min on 32 vCPUs (AMD EPYC).", "VASP, optB86b-vdW single point with band energies (22 atoms, 24 k-points, bands at 74 k-points): 7.7 min on 32 vCPUs (Intel Xeon).", "Together these used 9.6 vCPU-hours."]}}